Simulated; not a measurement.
{"formula": "ZrSb2", "space_group": "Pnnm", "property": "surface energy and work function", "of": {"face": "(0 1 0)", "terminations": ["Sb, with Sb at 0.67 Å and Zr at 1.44 Å beneath it as cut", "Sb, with Sb at 0.58 Å and 2 Zr at 1.37 Å beneath it as cut"]}, "method": {"name": "r²SCAN on a slab", "program": "dft", "known_error": "In our r²SCAN tests, work functions were 0.2 eV too low on average and up to 0.7 (37 faces of 16 crystals), and five elements' mean surface energies within 21% of measurement; compounds' are untested."}, "notes": ["The surface stress is rough: in our test on one face of a metal, it went from 0.8 to 1.9 N/m with the mesh and the thickness.", "The cut breaks 12.7 Zr–Sb (2.96 to 3.06 Å) and 5.1 Sb–Sb (3.09 Å) bonds per nm², for the two new faces together.", "The slab's two sides differ, so its energy and stress are their means, and any pair of numbers is in the order of the terminations.", "The slab is bare and stoichiometric. A learned potential (PET-OMat) chose its cut and starting positions, from which r²SCAN relaxed it, with its middle held. A reconstruction may have been missed, and no other thickness was tried.", "The values leave out spin–orbit coupling."], "structure": {"cell": {"a": 10.059, "b": 15.064, "c": 3.924}, "sites": [["Zr", "4g", 0.0198, 0.2509, 0], ["Zr", "4g", 0.1689, 0.5071, 0], ["Sb", "4g", 0.1163, 0.0582, 0], ["Sb", "4g", 0.2714, 0.6978, 0], ["Sb", "4g", 0.3366, 0.3408, 0], ["Sb", "4g", 0.4883, 0.8976, 0]], "relaxed_in": "r²SCAN", "starting_structure": "a measured one from the Crystallography Open Database", "slab": {"atoms": 24, "thickness_A": 15.1, "surface_cell": {"a": 3.92, "b": 10.06, "gamma": 90.0}}}, "values": {"mean_surface_energy_J_per_m2": 0.91, "work_function_eV": [4.79, 4.36], "mean_tensile_surface_stress_averaged_over_directions_N_per_m": 1.4, "outer_atoms_move_out_from_slab_middle_A": [{"Sb": -0.07}, {"Sb": -0.08}]}, "ground_state": {"method": "r²SCAN", "program": "dft", "energy_above_hull_meV_per_atom": 0, "magnetic_order": "none"}, "notes_on_the_results": {"notes": ["Another cut of this face gives 0.94 J/m², as the mean of its two sides."]}, "run_times": {"this_property": ["The learned potential PET-OMat, first guess at the structure, which DFT may not use (24 atoms): 8 s on 4 vCPUs (AMD EPYC).", "The learned potential PET-OMat, screening and relaxations of candidate slabs, 4 runs: from 70 s (at most 112 atoms, 1 face) to 5.3 min (at most 112 atoms, 13 faces) on 16 vCPUs (AMD EPYC), summing to 11 min.", "r²SCAN relaxation in a fixed cell, 5 runs (cell with vacuum): from 50 s (24 atoms, 40 k-points, 5 steps) to 3.4 min (48 atoms, 20 k-points, 8 steps) on 16 vCPUs (AMD EPYC), summing to 10 min.", "r²SCAN single point, 9 runs: from 49 s (24 atoms, 420 k-points) to 97 s (48 atoms, 42 k-points, cell with vacuum) on 16 vCPUs (AMD EPYC), summing to 10 min.", "Together these used 8.4 vCPU-hours.", "These runs were for 5 cuts of its faces together."]}}